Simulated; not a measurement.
{"material": "K(110) on ZrO₂-ended BaZrO₃(001) (cubic perovskite structure)", "family": "metal films on oxides and halides", "design": {"metal": "K(110)", "substrate": "BaZrO3(001):ZrO2"}, "interface": "K(110) on ZrO₂-ended BaZrO₃(001) (cubic perovskite structure)", "metal_structure": "bcc", "model": "A clean film on a clean face, at 0 K. It is strained to a common cell with at least six of its atoms to a layer, and never to a smaller one or a multiple of that, even where the two lattices match, so it usually meets the face at many different sites. The work of adhesion is the work to part them, or twice the metal's surface energy if that is less. The contact angle follows from it by the Young–Dupré equation.", "method": "r²SCAN+rVV10 with PAW at 450 eV, in the DFT code. The learned potential PET-MAD searched for the face's reconstruction and the film's placing, and DFT relaxed the lowest that it found, with the ceramic's lower half held and the film's outer layers rigid. There is no dipole correction. Each material's crystal and surface energy, and an insulator's band edges, were calculated once beforehand, and aren't among this design's timed runs.", "check_against_measurements": {"summary": "The work of adhesion was compared with published wetting, mostly read at second hand (Harding 1970, Ogino 1973, Li 1992, Gladkikh 2015, and others). Nearly all is of liquid drops, whose works were divided by 0.78, the median ratio of the liquids' measured tensions to the calculated surface energies. On 46 pairs, changes were 0.73 J/m² off, against 0.84 for predicting none, but changes of substrate alone were no better than predicting none, and Fe, Co and Ni on silica came out about 1 J/m² too low. So the least change is supported only for a change of metal. A single contact angle, fitted to all pairs, does better, at 0.60. Pairs that reacted in the laboratory were left out, though some are allowed here, such as Ti on MgO. The angle was not scored, and the height and the barrier are unchecked. Three pairs that were found later, on Y₂O₃ and BaTiO₃, were missed by 0.4 to 0.6 J/m², and leave those figures nearly as they are. Only 16 of the listed crystals were compared, so the rest are unchecked, as are films of Sb, Bi and compounds.", "properties": {"work of adhesion": {"bar": "missed, with an error in a change of 0.73 J/m² where at most 0.45 was allowed, and 73% of signs right where 80% were needed", "least_change_taken_as_resolved": "0.8 J/m²"}}, "failed": {"a work of adhesion's change between two substrates": "an error in a change of 0.68 J/m², against a bar of 0.45 and 0.60 for predicting no change"}}, "warnings": ["A barrier below about 1 eV may be no barrier at all, since r²SCAN's Fermi level stops near its own conduction edge, which lies up to 0.8 eV below HSE06's."], "caution": "Some of these results are doubtful; see the notes after them.", "work_of_adhesion_J_per_m2": 0.26, "work_to_part_J_per_m2": 0.63, "work_to_part_before_sides_relax_J_per_m2": 0.79, "work_to_part_by_PET_MAD_J_per_m2": 0.64, "given_back_as_sides_relax_J_per_m2": {"film": 0.07, "ceramic": 0.08}, "contact_angle_degrees": 0, "metal_surface_energy_J_per_m2": 0.13, "ceramic_surface_energy_mean_of_both_faces_J_per_m2": 1.36, "first_layer_above_highest_ceramic_atom_angstrom": 1.98, "first_layer_to_nearest_ceramic_atom": {"K–Ba": {"least_angstrom": 4.1, "mean_angstrom": 4.1, "film_atoms": 7, "film_atoms_near_the_least": 7, "near_means_within_angstrom": 0.35}, "K–O": {"least_angstrom": 2.88, "mean_angstrom": 2.89, "film_atoms": 7, "film_atoms_near_the_least": 7, "near_means_within_angstrom": 0.35}, "K–Zr": {"least_angstrom": 3.61, "mean_angstrom": 3.62, "film_atoms": 7, "film_atoms_near_the_least": 7, "near_means_within_angstrom": 0.35}}, "in_the_top_angstrom_of_a_cell_of_the_bare_face": "2 O and 1 Zr", "area_angstrom2": 140.7, "film_principal_strains": [0.0506, -0.0375], "angle_as_laid_between_film_shortest_in_plane_bond_and_face_shortest_repeat_degrees": 0.0, "k_mesh": [3, 2, 1], "electron_barrier_with_HSE06_edges_eV": -0.07, "ceramic_HSE06_gap_on_its_mesh_eV": 4.71, "barrier_range_over_the_middle_atoms_eV": 0.77, "barrier_definition": "The bulk's HSE06 conduction edge, lined up on the electrostatic potential at the slab's middle atoms, less the slab's r²SCAN+rVV10 Fermi level. The range is the span of those atoms' line-ups. That span is between single sites of a thin, relaxed slab, and isn't the mean's error. In 173 test designs the innermost atoms alone moved the mean by at most about 0.25 eV.", "bulk_HSE06_and_r2SCAN_edges_seconds_on_16_CPUs": 10, "structure_relaxed_by_PET_MAD": {"cell_angstrom": [[-8.387, 8.387, 0.0], [-4.193, -12.58, 0.0], [0.0, 0.0, 30.827]], "elements": ["Ba", "Ba", "Ba", "Ba", "Ba", "Ba", "Ba", "Ba", "O", "O", "O", "O", "O", "O", "O", "O", "Zr", "Zr", "Zr", "Zr", "Zr", "Zr", "Zr", "Zr", "O", "O", "O", "O", "O", "O", "O", "O", "O", "O", "O", "O", "O", "O", "O", "O", "Ba", "Ba", "Ba", "Ba", "Ba", "Ba", "Ba", "Ba", "O", "O", "O", "O", "O", "O", "O", "O", "Zr", "Zr", "Zr", "Zr", "Zr", "Zr", "Zr", "Zr", "O", "O", "O", "O", "O", "O", "O", "O", "O", "O", "O", "O", "O", "O", "O", "O", "K", "K", "K", "K", "K", "K", "K", "K", "K", "K", "K", "K", "K", "K", "K", "K", "K", "K", "K", "K", "K", "K", "K", "K", "K", "K", "K", "K"], "positions_angstrom": [[-8.388, -4.197, 5.616], [-8.388, -0.003, 5.616], [-8.388, 4.19, 5.616], [-4.195, -8.39, 5.616], [-4.195, -4.197, 5.616], [-4.195, -0.003, 5.616], [-4.195, 4.19, 5.616], [-0.001, -0.003, 5.616], [-6.288, -2.093, 5.5], [-6.288, 2.1, 5.5], [-10.482, -6.286, 5.5], [-10.482, 2.1, 5.5], [-2.095, -2.093, 5.5], [-6.288, -10.48, 5.5], [-6.288, -6.286, 5.5], [-10.482, -2.093, 5.5], [-6.29, -2.097, 7.541], [-6.29, 2.097, 7.541], [-6.29, 6.29, 7.541], [-2.097, -6.29, 7.541], [-2.097, -2.097, 7.541], [-2.097, 2.097, 7.541], [-6.29, -6.29, 7.541], [-10.483, -2.097, 7.541], [-8.387, -2.097, 7.541], [-8.387, 2.097, 7.541], [-8.387, 6.29, 7.541], [-4.193, -6.29, 7.541], [-4.193, -2.097, 7.541], [-4.193, 2.097, 7.541], [-8.387, -6.29, 7.541], [-4.193, -10.483, 7.541], [-6.29, -4.193, 7.541], [-6.29, -0.0, 7.541], [-6.29, 4.193, 7.541], [-10.483, 0.0, 7.541], [-2.097, -4.193, 7.541], [-2.097, 0.0, 7.541], [-6.29, -8.387, 7.541], [-10.483, -4.193, 7.541], [-8.386, -4.191, 9.718], [-8.384, 0.001, 9.72], [-8.384, 4.198, 9.726], [-4.192, -8.386, 9.745], [-4.191, -4.191, 9.716], [-4.193, -0.001, 9.728], [-4.194, 4.195, 9.718], [-0.002, 0.001, 9.722], [-6.296, -2.112, 9.742], [-6.289, 2.098, 9.743], [-6.28, 6.302, 9.743], [-2.063, -6.254, 9.734], [-2.095, -2.1, 9.747], [-2.132, 2.066, 9.733], [-6.316, -6.259, 9.732], [-10.453, -2.123, 9.731], [-6.295, -2.106, 11.723], [-6.289, 2.099, 11.724], [-6.282, 6.303, 11.724], [-10.49, 2.091, 11.708], [-2.095, -2.096, 11.73], [-2.089, 2.107, 11.708], [-6.28, -6.3, 11.705], [-10.492, -2.08, 11.704], [-8.388, -2.1, 11.9], [-8.382, 2.107, 11.908], [-8.381, 6.298, 11.877], [-4.191, -6.248, 11.775], [-4.197, -2.102, 11.878], [-4.196, 2.088, 11.908], [-8.384, -6.283, 11.906], [-4.194, -10.521, 11.768], [-6.295, -4.198, 11.911], [-6.293, -0.004, 11.87], [-6.284, 4.198, 11.872], [-10.437, 0.005, 11.772], [-2.087, -4.192, 11.911], [-2.103, -0.001, 11.9], [-6.334, -8.388, 11.771], [-10.476, -4.186, 11.907], [-8.383, -0.001, 13.85], [-12.591, 4.134, 13.87], [-12.549, -4.121, 13.872], [-12.543, -8.349, 13.862], [-8.378, -4.184, 13.887], [-16.763, 0.009, 13.851], [-12.603, 8.359, 13.863], [-6.279, 2.08, 17.691], [-10.487, 3.834, 17.933], [-10.63, -1.235, 17.607], [-10.499, -5.957, 17.674], [-14.654, 5.914, 17.682], [-14.51, 1.18, 17.602], [-14.66, -3.905, 17.937], [-8.379, 0.547, 21.578], [-12.572, 2.344, 21.578], [-12.572, -2.448, 21.578], [-12.572, -7.241, 21.578], [-8.379, -4.246, 21.578], [-16.765, -0.651, 21.578], [-12.572, 7.136, 21.578], [-6.282, 2.044, 25.327], [-10.475, 3.841, 25.327], [-10.475, -0.951, 25.327], [-10.475, -5.743, 25.327], [-14.668, 5.639, 25.327], [-14.668, 0.846, 25.327], [-14.668, -3.946, 25.327]]}, "structure_relaxed_by_DFT": {"cell_angstrom": [[-8.387, 8.387, 0.0], [-4.193, -12.58, 0.0], [0.0, 0.0, 30.827]], "elements": ["Ba", "Ba", "Ba", "Ba", "Ba", "Ba", "Ba", "Ba", "O", "O", "O", "O", "O", "O", "O", "O", "Zr", "Zr", "Zr", "Zr", "Zr", "Zr", "Zr", "Zr", "O", "O", "O", "O", "O", "O", "O", "O", "O", "O", "O", "O", "O", "O", "O", "O", "Ba", "Ba", "Ba", "Ba", "Ba", "Ba", "Ba", "Ba", "O", "O", "O", "O", "O", "O", "O", "O", "Zr", "Zr", "Zr", "Zr", "Zr", "Zr", "Zr", "Zr", "O", "O", "O", "O", "O", "O", "O", "O", "O", "O", "O", "O", "O", "O", "O", "O", "K", "K", "K", "K", "K", "K", "K", "K", "K", "K", "K", "K", "K", "K", "K", "K", "K", "K", "K", "K", "K", "K", "K", "K", "K", "K", "K", "K"], "positions_angstrom": [[-8.388, -4.197, 5.616], [-8.388, -0.003, 5.616], [-8.388, 4.19, 5.616], [-4.195, -8.39, 5.616], [-4.195, -4.197, 5.616], [-4.195, -0.003, 5.616], [-4.195, 4.19, 5.616], [-0.001, -0.003, 5.616], [-6.288, -2.093, 5.5], [-6.288, 2.1, 5.5], [-10.482, -6.286, 5.5], [-10.482, 2.1, 5.5], [-2.095, -2.093, 5.5], [-6.288, -10.48, 5.5], [-6.288, -6.286, 5.5], [-10.482, -2.093, 5.5], [-6.29, -2.097, 7.541], [-6.29, 2.097, 7.541], [-6.29, 6.29, 7.541], [-2.097, -6.29, 7.541], [-2.097, -2.097, 7.541], [-2.097, 2.097, 7.541], [-6.29, -6.29, 7.541], [-10.483, -2.097, 7.541], [-8.387, -2.097, 7.541], [-8.387, 2.097, 7.541], [-8.387, 6.29, 7.541], [-4.193, -6.29, 7.541], [-4.193, -2.097, 7.541], [-4.193, 2.097, 7.541], [-8.387, -6.29, 7.541], [-4.193, -10.483, 7.541], [-6.29, -4.193, 7.541], [-6.29, 0.0, 7.541], [-6.29, 4.193, 7.541], [-10.483, 0.0, 7.541], [-2.097, -4.193, 7.541], [-2.097, 0.0, 7.541], [-6.29, -8.387, 7.541], [-10.483, -4.193, 7.541], [-8.387, -4.193, 9.726], [-8.38, -0.001, 9.722], [-8.386, 4.192, 9.732], [-4.194, -8.386, 9.735], [-4.197, -4.189, 9.722], [-4.195, 0.002, 9.731], [-4.201, 4.195, 9.722], [0.003, -0.004, 9.721], [-6.294, -2.105, 9.729], [-6.29, 2.096, 9.73], [-6.286, 6.3, 9.729], [-2.054, -6.242, 9.718], [-2.096, -2.096, 9.731], [-2.139, 2.049, 9.718], [-6.326, -6.252, 9.717], [-10.446, -2.134, 9.717], [-6.3, -2.107, 11.726], [-6.291, 2.096, 11.728], [-6.281, 6.301, 11.726], [-10.498, 2.084, 11.7], [-2.097, -2.096, 11.725], [-2.083, 2.11, 11.701], [-6.273, -6.311, 11.703], [-10.501, -2.075, 11.703], [-8.391, -2.098, 11.829], [-8.388, 2.103, 11.837], [-8.385, 6.294, 11.814], [-4.192, -6.248, 11.685], [-4.196, -2.101, 11.814], [-4.192, 2.09, 11.837], [-8.383, -6.289, 11.828], [-4.196, -10.525, 11.684], [-6.294, -4.2, 11.834], [-6.294, -0.004, 11.81], [-6.288, 4.196, 11.807], [-10.441, 0.005, 11.681], [-2.092, -4.193, 11.844], [-2.102, -0.0, 11.846], [-6.334, -8.391, 11.682], [-10.481, -4.186, 11.834], [-8.417, 0.017, 13.827], [-12.587, 4.129, 13.825], [-12.571, -4.127, 13.827], [-12.558, -8.359, 13.828], [-8.385, -4.192, 13.828], [-16.745, -0.016, 13.822], [-12.603, 8.36, 13.829], [-6.285, 2.072, 17.55], [-10.471, 3.863, 17.742], [-10.646, -1.058, 17.383], [-10.446, -5.855, 17.564], [-14.708, 5.804, 17.569], [-14.504, 0.996, 17.373], [-14.685, -3.939, 17.741], [-8.376, 0.549, 21.486], [-12.569, 2.346, 21.486], [-12.569, -2.446, 21.486], [-12.569, -7.239, 21.486], [-8.376, -4.244, 21.486], [-16.762, -0.649, 21.486], [-12.569, 7.138, 21.486], [-6.279, 2.046, 25.235], [-10.473, 3.843, 25.235], [-10.473, -0.949, 25.235], [-10.473, -5.741, 25.235], [-14.666, 5.641, 25.235], [-14.666, 0.848, 25.235], [-14.666, -3.944, 25.235]]}, "work_of_adhesion_is_capped": "The calculated work to part is larger than the metal's own work of cohesion, so the work of adhesion is the latter. The work to part is the interface's, and a margin of under about 0.1 J/m² doesn't settle which would break first.", "notes_on_the_results": {"known_limit": "The size of a negative barrier is unsure. Such a value says only that this method finds no barrier, with r²SCAN+rVV10's Fermi level above even HSE06's bulk conduction edge. Electrons can then enter the ceramic and bend its bands over 1 to 3 nm, so the value depends on the depth at which it's read, which here is the middle of a thin slab. On TiO₂ and titanates, and less so on NaTaO₃ and WO₃, a negative value may come more from the line-up than from bending, as it depends on which atoms place the edge. Which atoms place the edge correctly wasn't established.", "warnings": ["The first layer's atoms have moved sideways against one another by 1.2 Å in rms, so that layer has turned or rearranged under the rest of the film, and the results are for that structure. In PET-MAD this placing takes 0.64 J/m² to part, against a median of 0.64 for all 16."]}, "run_times": ["search of a film's placings with PET-MAD (108 atoms): 115 s on 16 vCPUs (AMD EPYC).", "r²SCAN+rVV10 relaxation of a slab, 5 runs (28 to 108 atoms): 23 to 365 s each on 16 vCPUs (AMD EPYC, Intel Xeon).", "r²SCAN+rVV10 levels of a slab (108 atoms): 98 s on 16 vCPUs (AMD EPYC)."]}